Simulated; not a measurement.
{"formula": "Sr3CaHf4O12", "space_group": "Pm", "property": "point defect", "of": {"defect": "interstitial H"}, "method": {"name": "HSE06 supercell at one k-point, with the atoms held where r²SCAN left them after a search in PBEsol, and corrected for its size", "program": "VASP 6.6.1, with our DFT code for the band gap and the permittivities, and pydefect 0.10.1 for the correction", "known_error": "Hydrogen's levels were 0.09 eV from measured ones on average in eight semiconductors, though in wide gaps it came out deep where a shallow state is also seen."}, "notes": ["Charges from +1 to −1 were calculated, in a supercell of 80 atoms whose images lie 11.4 Å apart. There, at one mean-value k-point, away from Γ, VASP relaxed eleven defect structures with PBEsol, and then, with r²SCAN, the best at each charge that the defect held. A relaxation stops, often at its first step in the second functional, once it is predicted to gain under 4 meV more in the first or 8 meV in the second, and that gain is counted. One that runs out of steps may have up to 50 meV left. The size correction (after Kumagai and Oba) uses a static permittivity of 26 to 33 by axis.", "Only its likeliest places were calculated, so a lower one may have been missed. Only the nearest neighbours are listed, so longer bonds may be left out.", "The remaining notes are on the crystal's structure and ground state.", "The gap in r²SCAN is typically 20 to 30% too narrow, by our tests."], "caution": "Some of these results are doubtful; see the notes after them.", "values": {"host_band_gap_eV": 5.91, "stable_charges": [1, -1], "transition_levels": [{"charges": "+1/-1", "above_valence_band_eV": 4.23, "below_conduction_band_eV": 1.68}]}, "structure": {"cell": {"a": 5.718, "b": 8.121, "c": 5.782, "beta": 90.16}, "sites": [["Sr", "1a", 0, 0, 0], ["Sr", "1a", 0.4846, 0, 0.507], ["Sr", "1b", 0.4981, 0.5, 0.4436], ["Ca", "1b", 0.9856, 0.5, 0.9306], ["Hf", "2c", 0.4928, 0.2525, 0.9738], ["Hf", "2c", 0.9938, 0.2519, 0.4712], ["O", "1a", 0.5635, 0, 0.9655], ["O", "1a", 0.9202, 0, 0.4485], ["O", "1b", 0.0655, 0.5, 0.5124], ["O", "1b", 0.3994, 0.5, 0.9856], ["O", "2c", 0.2092, 0.2093, 0.757], ["O", "2c", 0.2846, 0.2158, 0.2631], ["O", "2c", 0.7085, 0.2872, 0.6882], ["O", "2c", 0.7877, 0.3009, 0.1794]], "relaxed_in": "r²SCAN", "starting_structure": "a calculated one from the Materials Project"}, "ground_state": {"method": "r²SCAN", "program": "our DFT code", "energy_above_hull_meV_per_atom": 8, "magnetic_order": "none"}, "notes_on_the_results": {"notes": ["VASP then ran HSE06 on four of the defect's structures and on the perfect cell, with the atoms held. Those are the states that were stable in r²SCAN or might become so, and the hybrid hasn't tested any other charge. The valence-band top is the perfect cell's highest level, moved by r²SCAN's step from its k-point to the true top, and the gap of 5.9 eV is HSE06's by our DFT code. These values leave out spin–orbit coupling, which narrows the ground state's gap by 0.09 eV.", "As the Fermi level rises through the gap, the defect's charge goes from +1 to −1. (+1/−1) lies 4.23 eV above the valence-band top and 1.68 eV below the conduction-band bottom. It takes more than one electron at once (negative U), and there the charge 0 lies 1.29 eV higher.", "Counting from the valence-band top, the study from r²SCAN's energies, in the same gap, has (+1/−1) at 4.14 eV.", "At a charge of +1, it has 1 O at 1.00 Å. At a charge of −1, it has 5 O at 2.15 to 2.59 Å, 1 Ca at 2.18 Å, 2 Hf at 2.20 Å and 1 Sr at 2.42 Å, and one O atom has moved 0.9 Å away from it.", "HSE06 often makes so wide a gap too narrow, by a few tenths of an eV or, in the widest, by over 2 eV, so levels may lie further from one edge or both than is given, and one just inside the true gap may be missed."]}, "run_times": {"this_property": ["Our DFT code, r²SCAN single point (20 atoms, 36 k-points): 29 s on 4 vCPUs (Intel Xeon).", "Our DFT code, HSE06 single point with band energies (20 atoms, 24 k-points, bands at 1 k-point): 89 s on 16 vCPUs (Intel Xeon).", "Our DFT code, r²SCAN single point with band energies (20 atoms, 64 k-points, bands at 4 k-points): 43 s on 4 vCPUs (Intel Xeon).", "Our DFT code, r²SCAN DFPT Γ-point phonons, permittivity and Born charges with their ground state (20 atoms, 36 k-points, further k-points of its own for the field's response): 1.8 min on 16 vCPUs (Intel Xeon).", "pydefect, finite-size charge corrections, 16 runs: 1 to 3 s each on 4 vCPUs, summing to 27 s.", "Its runs, timed or not, include those on the perfect crystal, and the semilocal search for the defect's structures."]}}